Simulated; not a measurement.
{"formula": "Ac2SiI2", "space_group": "R-3m", "property": "phonon spectrum", "method": {"name": "harmonic phonons by finite displacements in r²SCAN+rVV10", "program": "The DFT code for the forces and phonopy 4.13 for the interpolation, with our own scripts for the force constants and sums", "known_error": "In our tests of r²SCAN on insulators without moments, the highest optical frequency at Γ, without any longitudinal shift, was typically 1.3% from the measured one (91 crystals) and the entropy at 298 K 1.2% (62), with nine in ten within about 6 and 4%, but one soft polar mode was 30% too low."}, "notes": ["The force constants are from frozen waves at 4 distinct wavevectors, on a superlattice that is at least 9 Å across.", "The LO–TO splitting is from Born charges and ε∞ found by perturbation theory with r²SCAN.", "The optical frequencies at Γ are without the shift of the longitudinal modes.", "The sums over the modes are given whether or not the crystal survives to each temperature, and leave out anharmonicity and thermal expansion.", "An instability between the calculated wavevectors could be missed, as could a weak one to a uniform strain.", "The Debye temperature is that of a Debye spectrum with the same mean frequency, and can lie far from the usual one, which rests on the sound waves.", "The dispersion's lines are in the reciprocal axes of the conventional cell, and run from Γ up to the wave that doubles the primitive cell. A point with * is interpolated, which is least sure for the lowest branches, and can make a real mode imaginary. At ζ = 0 the longitudinal modes have their shift for that direction. On a superlattice under 10 Å across, a low mode with * can be off by half or more, as one was in our test of HfVGe.", "Wavevectors q are in the reciprocal axes of the conventional cell.", "The vibrations are calculated without spin–orbit coupling, which can shift them with such heavy atoms."], "caution": "Some of these results are doubtful; see the notes after them.", "values": {"has_imaginary_modes": false, "highest_frequency_cm-1": 275, "optical_frequencies_at_gamma_cm-1": [50, 50, 68, 68, 73, 78, 78, 99, 131, 182, 182, 259], "highest_longitudinal_frequency_at_gamma_cm-1": 273, "frequencies_at_zone_boundary_cm-1": {"q = (0, 0, 3/2)": [12, 12, 23, 47, 47, 65, 70, 70, 77, 77, 111, 129, 182, 182, 273], "q = (1/2, 0, 1/2)": [45, 47, 53, 58, 66, 76, 76, 79, 86, 89, 101, 120, 195, 208, 257], "q = (0, 1/2, 1)": [48, 50, 50, 57, 64, 75, 77, 78, 86, 89, 104, 118, 195, 208, 258]}, "dispersion_cm-1": {"(ζ, 0, 0)": {"ζ = 0": [0, 0, 0, 50, 50, 68, 73, 78, 78, 80, 99, 131, 182, 255, 259], "ζ = 3/8*": [47, 48, 50, 57, 66, 69, 76, 77, 85, 96, 103, 113, 193, 214, 264], "ζ = 3/4*": [38, 42, 48, 52, 62, 65, 74, 75, 87, 93, 106, 110, 188, 231, 273], "ζ = 9/8*": [24, 25, 34, 49, 54, 66, 70, 76, 79, 85, 106, 122, 183, 251, 257], "ζ = 3/2": [48, 50, 50, 57, 64, 75, 77, 78, 86, 89, 104, 118, 195, 208, 258]}, "(ζ, ζ, 0)": {"ζ = 0": [0, 0, 0, 50, 50, 68, 73, 78, 78, 80, 99, 131, 182, 255, 259], "ζ = 1/6*": [39, 47, 53, 58, 59, 62, 74, 78, 86, 100, 101, 108, 191, 226, 270], "ζ = 1/4*": [48, 54, 55, 60, 65, 65, 79, 83, 85, 95, 103, 107, 202, 213, 248], "ζ = 1/3*": [49, 51, 59, 63, 64, 68, 80, 84, 85, 97, 103, 103, 206, 224, 224], "ζ = 1/2": [48, 50, 50, 57, 64, 75, 77, 78, 86, 89, 104, 118, 195, 208, 258]}, "(0, 0, ζ)": {"ζ = 0": [0, 0, 0, 50, 50, 68, 68, 73, 78, 78, 107, 131, 182, 182, 273], "ζ = 3/8*": [5, 5, 8, 50, 50, 68, 68, 72, 78, 78, 108, 130, 182, 182, 273], "ζ = 3/4*": [9, 9, 15, 49, 49, 69, 69, 69, 77, 77, 109, 130, 182, 182, 273], "ζ = 9/8*": [11, 11, 21, 48, 48, 66, 69, 69, 77, 77, 111, 129, 182, 182, 273], "ζ = 3/2": [12, 12, 23, 47, 47, 65, 70, 70, 77, 77, 111, 129, 182, 182, 273]}}, "density_of_states": {"bin_width_cm-1": 20, "percent_of_modes": [1, 3, 23, 24, 16, 13, 1, 0, 0, 5, 6, 2, 3, 4]}, "mean_frequency_cm-1": 103, "mean_frequency_by_element_cm-1": {"Ac": 77, "Si": 220, "I": 71}, "debye_temperature_of_the_mean_frequency_K": 198, "widest_gap_cm-1": 51, "branch_groups": [{"branches": 12, "range_cm-1": [0, 131], "kinetic_energy_percent": {"I": 50, "Ac": 49}}, {"branches": 3, "range_cm-1": [182, 275], "kinetic_energy_percent": {"Si": 97}}], "zero_point_energy_meV_per_atom": 19.2, "vibrational_free_energy_meV_per_atom": {"50 K": 17, "100 K": 9, "200 K": -23, "298 K": -66, "600 K": -242, "1000 K": -537}, "vibrational_entropy_J_per_K_mol_atoms": {"50 K": 9.8, "100 K": 22.0, "200 K": 37.4, "298 K": 46.9, "600 K": 64.1, "1000 K": 76.8}, "isochoric_heat_capacity_J_per_K_mol_atoms": {"50 K": 14.3, "100 K": 20.4, "200 K": 23.5, "298 K": 24.3, "600 K": 24.8, "1000 K": 24.9}, "isochoric_specific_heat_at_298_K_J_per_g_K": 0.165, "mean_on_site_force_constant_N_per_m": {"Ac": 92, "Si": 83, "I": 41}, "rms_displacement_along_one_axis_at_298_K_Å": {"Ac": 0.097, "Si": 0.099, "I": 0.126}, "rms_displacement_along_one_axis_at_0_K_Å": {"Ac": 0.034, "Si": 0.055, "I": 0.046}, "rms_displacement_by_axis_at_298_K_Å": {"Ac": {"c": 0.104, "perpendicular to c": 0.094}, "Si": {"c": 0.104, "perpendicular to c": 0.096}, "I": {"c": 0.116, "perpendicular to c": 0.131}}}, "structure": {"cell": {"a": 4.644, "c": 33.037}, "sites": [["Ac", "6c", 0, 0, 0.3856], ["Si", "3a", 0, 0, 0], ["I", "6c", 0, 0, 0.2168]], "relaxed_in": "r²SCAN+rVV10", "starting_structure": "a calculated one from the Alexandria database"}, "ground_state": {"method": "r²SCAN+rVV10", "program": "dft", "energy_above_hull_meV_per_atom": 0, "magnetic_order": "none"}, "notes_on_the_results": {"notes": ["The zone's boundary is listed only where a wave doubles the cell. The softest mode there has 66% of its kinetic energy on Ac and 30% on I, and moves the atoms mostly perpendicular to c.", "The displacements are rough, since they rest on long waves that slide layers, chains or molecules past one another.", "The remaining notes are on the crystal's structure and ground state.", "The crystal's relaxation moved far from the starting structure.", "The crystal's relaxation began in space group C2/m with 5 atoms in the primitive cell, and ended within 0.03 Å of the higher symmetry of space group R-3m.", "At its size, the gap in r²SCAN+rVV10 is typically 20 to 40% too narrow, by our tests, and can be under half the real one."]}, "run_times": {"this_property": ["r²SCAN+rVV10 single point (5 atoms, 392 k-points): 1.9 min on 4 vCPUs (Intel Xeon).", "r²SCAN+rVV10 single point, 21 runs: from 90 s (5 atoms, 392 k-points) to 4.7 min (10 atoms, 196 k-points) on 16 vCPUs (Intel Xeon), summing to 71 min.", "r²SCAN DFPT permittivity and Born charges with their ground state (5 atoms, 192 k-points, 1,536-point k-mesh for the field's response in a reduced basis): 14 min on 16 vCPUs (Intel Xeon).", "phonopy, phonon spectrum and thermal properties from given force constants (5 atoms): 3 s on 4 vCPUs (Intel Xeon).", "phonopy, phonon density of states from given force constants (5 atoms): 2 s on 4 vCPUs (Intel Xeon).", "phonopy, phonon dispersion from given force constants (5 atoms): 2 s on 4 vCPUs (Intel Xeon).", "Together these used 23 vCPU-hours."]}}